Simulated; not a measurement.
{"formula": "Fr5RbH6", "space_group": "C2/m", "property": "electric field gradients and quadrupole couplings", "method": {"name": "r²SCAN+rVV10", "program": "dft", "known_error": "In our tests on 74 crystals, 83 quadrupole couplings of various elements lay typically 10% from the measured ones, and within 25% four times in five, though small ones can be far off."}, "notes": ["The gradients are for atoms at rest. Vzz is the tensor's principal value of largest size. A coupling is the size of eQVzz/h, for the isotope's tabulated quadrupole moment Q (Stone, IAEA, INDC(NDS)-0833, 2021). A site's number counts its element's sites in the structure's order.", "We haven't compared a gradient at Fr1, Fr2 and Fr3 with measurement, so the known error doesn't cover it.", "Our tests had no ²H.", "The values leave out spin–orbit coupling.", "The remaining notes are on the crystal's structure and ground state.", "Nearly all the compounds of Fr from which the hull is built are copies of like elements' compounds, so a missing competing phase is likelier than usual.", "The gap in r²SCAN+rVV10 is typically 20 to 30% too narrow, by our tests."], "structure": {"cell": {"a": 7.756, "b": 13.431, "c": 7.752, "beta": 109.52}, "sites": [["Fr", "2a", 0, 0, 0], ["Fr", "4g", 0, 0.3308, 0], ["Fr", "4h", 0, 0.1663, 0.5], ["Rb", "2d", 0, 0.5, 0.5], ["H", "4i", 0.2639, 0, 0.7453], ["H", "8j", 0.2389, 0.3412, 0.7409]], "relaxed_in": "r²SCAN+rVV10", "starting_structure": "a guess, made by putting other elements into another crystal's structure, with its cell estimated from like compounds, by learned potentials and a fit to DFT's volumes"}, "values": {"sites": {"Fr1": {"Vzz_1e21_V_per_m2": -11.9, "asymmetry": 0.31}, "Fr2": {"Vzz_1e21_V_per_m2": -6.42, "asymmetry": 0.65}, "Fr3": {"Vzz_1e21_V_per_m2": 6.9, "asymmetry": 0.08}, "Rb": {"Vzz_1e21_V_per_m2": 0.44, "asymmetry": 0.59, "Vzz_axis": "at 74° to the line to its nearest atom, an H", "isotope": "87Rb", "quadrupole_coupling_size_MHz": 1.42, "highest_NQR_line_MHz": 0.75}, "H1": {"Vzz_1e21_V_per_m2": -0.012, "asymmetry": 0.2, "isotope": "2H", "quadrupole_coupling_size_MHz": 0.0008, "highest_NQR_line_MHz": 0.0006}, "H2": {"Vzz_1e21_V_per_m2": -0.01, "asymmetry": 0.15, "isotope": "2H", "quadrupole_coupling_size_MHz": 0.0007, "highest_NQR_line_MHz": 0.0005}}}, "ground_state": {"method": "r²SCAN+rVV10", "program": "dft", "energy_above_hull_meV_per_atom": 5, "magnetic_order": "none"}, "run_times": {"this_property": ["r²SCAN+rVV10 single point with electric field gradients (12 atoms, 5×5×5 k-mesh): 13 s on 16 vCPUs (Intel Xeon)."]}}